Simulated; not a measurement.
{"series": "Permittivity and gap: anatase TiO₂ with 2 Mg for Ti and 4 M for Ti in 12 formula units, in the lowest arrangement found, stress-free", "what_changes": "M", "about": "These values are gathered from the members' own records, and the series may have further members that aren't given here. A pair of members is compared in the methods that have both. The methods disagree on it if two put it in opposite orders, each by more than any stated margin, and it's otherwise too close to tell if one is within that margin. Signs are counted likewise. A percentage is null where the mean size is within the margin. Agreement between methods doesn't show that they're right.", "quantities": [{"quantity": "1000 over the mean static permittivity", "methods_and_checks": ["DFT in VASP at 0 K, in small ordered cells, from structures that the learned potential PET-MAD proposed. Each functional has its own relaxations. A ferroelectric cell's permittivity is that of one frozen domain. So a dopant or strain that makes it more polar can lower it here, and yet raise it at room temperature, by bringing the Curie point nearer. No such permittivity has a check against measurements. Of the checks against measurements that bear on such cells, r²SCAN+rVV10 passed 1 and missed 3, as the members' records say. It missed the check of changes with doping and alloying. A doped cell is one arrangement in one shape of cell, either of which can decide the sign of a change."], "members": [{"member": "Sb", "note": "As the cell repeats, its added Mg and Sb atoms form endless sheets of sites under 4 Å apart.", "r²SCAN+rVV10": 46.6, "PBEsol": 42.2, "LDA": 49.2}, {"member": "Ta", "note": "As the cell repeats, its added Ta and Mg atoms form endless sheets of sites under 4 Å apart.", "r²SCAN+rVV10": 29.7, "PBEsol": 27.1, "LDA": 31.8}], "agreement": {"margin": 0.5, "all methods": {"on_each_member's_sign": {"agree": 2, "disagree": 0}, "on_each_pair's_order": {"agree": 1, "disagree": 0}}, "PBEsol against r²SCAN+rVV10": {"on_each_member's_sign": {"agree": 2, "disagree": 0}, "on_each_pair's_order": {"agree": 1, "disagree": 0}, "mean_difference": -3.5, "mean_absolute_difference_as_percent_of_the_mean_size": 9.2, "mean_absolute_difference_in_changes_between_members_as_percent_of_their_mean_size": 10.7}, "LDA against r²SCAN+rVV10": {"on_each_member's_sign": {"agree": 2, "disagree": 0}, "on_each_pair's_order": {"agree": 1, "disagree": 0}, "mean_difference": 2.35, "mean_absolute_difference_as_percent_of_the_mean_size": 6.2, "mean_absolute_difference_in_changes_between_members_as_percent_of_their_mean_size": 3.0}}}, {"quantity": "the permittivity between fields of ±1 MV/cm along the most polarisable axis", "methods_and_checks": ["DFT in VASP at 0 K, in small ordered cells, from structures that the learned potential PET-MAD proposed. Each functional has its own relaxations. Of the checks against measurements that bear on such cells, r²SCAN+rVV10 passed none and missed 1, as the members' records say. A doped cell is one arrangement in one shape of cell, either of which can decide the sign of a change."], "members": [{"member": "Sb", "note": "As the cell repeats, its added Mg and Sb atoms form endless sheets of sites under 4 Å apart.", "r²SCAN+rVV10": 30.8, "PBEsol": 35.2, "LDA": 28.0}, {"member": "Ta", "note": "As the cell repeats, its added Ta and Mg atoms form endless sheets of sites under 4 Å apart.", "r²SCAN+rVV10": 43.9, "PBEsol": 48.7, "LDA": 40.1}], "agreement": {"margin": 1.2, "all methods": {"on_each_member's_sign": {"agree": 2, "disagree": 0}, "on_each_pair's_order": {"agree": 1, "disagree": 0}}, "PBEsol against r²SCAN+rVV10": {"on_each_member's_sign": {"agree": 2, "disagree": 0}, "on_each_pair's_order": {"agree": 1, "disagree": 0}, "mean_difference": 4.6, "mean_absolute_difference_as_percent_of_the_mean_size": 12.3, "mean_absolute_difference_in_changes_between_members_as_percent_of_their_mean_size": 3.1}, "LDA against r²SCAN+rVV10": {"on_each_member's_sign": {"agree": 2, "disagree": 0}, "on_each_pair's_order": {"agree": 1, "disagree": 0}, "mean_difference": -3.3, "mean_absolute_difference_as_percent_of_the_mean_size": 8.8, "mean_absolute_difference_in_changes_between_members_as_percent_of_their_mean_size": 7.6}}}, {"quantity": "the gap, in eV", "methods_and_checks": ["DFT in VASP at 0 K, in small ordered cells, from structures that the learned potential PET-MAD proposed. Each functional has its own relaxations, but for the hybrids and any G₀W₀, which are on the r²SCAN+rVV10 structures. Of the checks against measurements that bear on such cells, HSE06 passed 1 and missed none, as the members' records say. A doped cell is one arrangement in one shape of cell, either of which can decide the sign of a change."], "members": [{"member": "Sb", "note": "As the cell repeats, its added Mg and Sb atoms form endless sheets of sites under 4 Å apart.", "r²SCAN+rVV10": 3.38, "PBEsol": 2.97, "LDA": 2.98, "HSE06": 4.64, "dielectric-dependent hybrid": 4.95}, {"member": "Ta", "note": "As the cell repeats, its added Ta and Mg atoms form endless sheets of sites under 4 Å apart.", "r²SCAN+rVV10": 3.05, "PBEsol": 2.65, "LDA": 2.65, "HSE06": 4.2, "dielectric-dependent hybrid": 4.32}], "agreement": {"margin": 0.02, "all methods": {"on_each_member's_sign": {"agree": 2, "disagree": 0}, "on_each_pair's_order": {"agree": 1, "disagree": 0}}, "PBEsol against r²SCAN+rVV10": {"on_each_member's_sign": {"agree": 2, "disagree": 0}, "on_each_pair's_order": {"agree": 1, "disagree": 0}, "mean_difference": -0.405, "mean_absolute_difference_as_percent_of_the_mean_size": 12.6, "mean_absolute_difference_in_changes_between_members_as_percent_of_their_mean_size": 3.0}, "LDA against r²SCAN+rVV10": {"on_each_member's_sign": {"agree": 2, "disagree": 0}, "on_each_pair's_order": {"agree": 1, "disagree": 0}, "mean_difference": -0.4, "mean_absolute_difference_as_percent_of_the_mean_size": 12.4, "mean_absolute_difference_in_changes_between_members_as_percent_of_their_mean_size": 0.0}, "HSE06 against r²SCAN+rVV10": {"on_each_member's_sign": {"agree": 2, "disagree": 0}, "on_each_pair's_order": {"agree": 1, "disagree": 0}, "mean_difference": 1.21, "mean_absolute_difference_as_percent_of_the_mean_size": 37.5, "mean_absolute_difference_in_changes_between_members_as_percent_of_their_mean_size": 33.3}, "dielectric-dependent hybrid against r²SCAN+rVV10": {"on_each_member's_sign": {"agree": 2, "disagree": 0}, "on_each_pair's_order": {"agree": 1, "disagree": 0}, "mean_difference": 1.42, "mean_absolute_difference_as_percent_of_the_mean_size": 44.2, "mean_absolute_difference_in_changes_between_members_as_percent_of_their_mean_size": 90.9}}}]}